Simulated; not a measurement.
{"formula": "CaAu2O4", "space_group": "I4_1/a", "property": "relaxed structure and formation energy", "method": {"name": "r²SCAN", "program": "our DFT code", "known_error": "On oxides and halides in our tests, it missed measured formation enthalpies by 0.07 eV per atom and volumes by 1% on average. Its competing phases and elements may have used one too. Put on one zero, their energies agreed within 0.13 meV per atom in nine of ten, but about one magnetic run in fifty ended in another state."}, "notes": ["A learned potential took the relaxation's first steps, and DFT finished it. No distortion of lower symmetry was looked for, except any that an order of spins or orbitals brings, so the crystal may be unstable against one.", "The values with spin–orbit coupling rest on a further run, with no atom moved. All the others leave it out. In our tests on six compounds, our DFT code and VASP differed by 0.01 eV per atom on average in the coupling's effect on the formation energy.", "The hull is built from a list of measured and predicted phases of these elements, in the same method. Most of those were relaxed by a learned potential and then loosely by DFT, which in a few left the potential's cell as it was.", "In our tests the cohesive energies of 22 transition metals missed by 0.4 eV per atom on average, and a compound carries its elements' errors in proportion.", "The measured crystal that matches it was made under high pressure, and may be only metastable at normal pressure.", "The formation energy is relative to fcc Ca, fcc Au and O₂ molecules.", "Our list of phases has no other structure of this formula, so none was compared.", "In our tests on compounds of Rh, Ir, Pd, Pt or Au with oxygen or a halogen, the gap in r²SCAN was typically 30 to 50% narrower than HSE06's, which may itself be too wide.", "With spin–orbit coupling a gap in r²SCAN is usually too narrow, so it needn't be nearer the real one than the gap without."], "structure": {"origin_choice": 2, "cell": {"a": 6.012, "c": 10.07}, "sites": [["Ca", "4a", 0, 0.25, 0.125], ["Au", "8d", 0, 0, 0.5], ["O", "16f", 0.1564, 0.0445, 0.3256]], "relaxed_in": "r²SCAN", "before_relaxation": {"source": "a measured one from the Crystallography Open Database", "space_group": "I4_1/a", "origin_choice": 2, "cell": {"a": 5.987, "c": 10.043}, "sites": [["Ca", "4a", 0, 0.25, 0.125], ["Au", "8d", 0, 0, 0.5], ["O", "16f", 0.1536, 0.0464, 0.325]]}}, "values": {"formation_energy_eV_per_atom": -1.237, "energy_above_hull_meV_per_atom": 0, "cohesive_energy_eV_per_atom": 4.14, "band_gap_eV": 2.04, "gap_is_direct": false, "least_direct_gap_eV": 2.06, "density_g_per_cm3": 9.09, "volume_Å3_per_atom": 13.0, "magnetic_order": "none", "formation_energy_with_spin_orbit_eV_per_atom": -1.263, "band_gap_with_spin_orbit_eV": 1.89, "least_direct_gap_with_spin_orbit_eV": 1.89, "dimensions_of_bonding": 3, "is_polar": false, "nearest_neighbours_Å": {"Au–O": 2.01, "Ca–O": 2.46}, "neighbours": {"Ca": "8 O (4 at 2.46 and 4 at 2.55 Å) [distorted CaO₈ triangular dodecahedron]", "Au": "4 O at 2.01 Å and 2 Au at 3.01 Å [AuO₄ square, angles 83 to 97°]", "O": "2 Au at 2.01 Å (110° apart) and 2 Ca at 2.46 and 2.55 Å"}, "shortest_distances_of_other_pairs_Å": {"Ca–Au": 3.59, "Ca–Ca": 3.92}, "lowest_mixture_of_other_formulas": [{"formula": "Au2O3", "space_group": "Fdd2", "share_of_atoms": 0.714, "formation_energy_eV_per_atom": -0.144, "structure_is_from": "the Materials Project"}, {"formula": "CaO", "space_group": "Fm-3m", "share_of_atoms": 0.286, "formation_energy_eV_per_atom": -3.219, "structure_is_from": "the Materials Project"}], "energy_above_that_mixture_meV_per_atom": -215}, "measured": ["Measured at an unlisted temperature: a = 5.987 Å and c = 10.043 Å (Zeitschrift für Naturforschung B 51, 747, 1996; COD 7209402). That crystal was made under high pressure. The relaxed volume is 1.1% larger. In the measured cell, the relaxed fractional coordinates put every atom within 0.03 Å of its measured place.", "Measured: volume 12.86 Å³/atom (diffraction)."], "notes_on_the_results": {"notes": ["Through its 8 O, Ca shares edges with 4 Ca and 4 Au, and corners with 8 Au. Through its 4 O, Au shares edges with 2 Ca, and corners with 4 Ca and 4 Au (Au–O–Au 110°).", "The relaxed crystal is itself among the listed phases, one from the Materials Project, and the Materials Project or the COD lists a sample in its space group.", "No moments survive from a start with parallel spins.", "The band gap is indirect, from the zone-boundary point k = (0.5, 0, 0.5) to Γ. The least direct gap lies at Γ. Here k is in the reciprocal axes of the conventional cell."]}, "run_times": {"relaxation_and_ground_state": ["Our DFT code, r²SCAN single point, 3 runs (14 atoms): from 6 s (32 k-points) to 13 s (6×6×6 k-mesh) on 4 vCPUs (AMD EPYC), summing to 31 s.", "Our DFT code, r²SCAN relaxation (14 atoms, 4×4×4 k-mesh, 5 steps): 11 s on 4 vCPUs (AMD EPYC).", "Our DFT code, r²SCAN single point with band energies, 2 runs (14 atoms, 4×4×4 k-mesh): 13 s (bands at 35 k-points) and 20 s (bands at 62 k-points) on 4 vCPUs.", "Our DFT code, r²SCAN+SOC single point with band energies, 2 runs (14 atoms, 32 k-points): 8 s (bands at 9 k-points) and 13 s (with a search for the band edges over many further k-points) on 16 vCPUs (AMD EPYC).", "Together these used 11 vCPU-minutes."]}}